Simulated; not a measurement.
{"material": "amorphous SiO₂/largely crystalline HfO₂ with an oxide layer of 75% Mg and 25% Sr", "family": "dipole layers between amorphous silica and largely crystalline hafnia", "design": {"dopant": "Sr", "codopant": "Mg", "share": 75}, "added_cations_1e14_per_cm2": {"Mg": 5.44, "Sr": 1.81}, "method": "Learned potentials made this structure. NEP89 quenched the two films, and PET-MAD relaxed them, and then, with every mass set to 25 u, melted the middle of the stack at 5000 K, held it at 3200 K for 4.5 ps, cooled it to 1400 K in 9 ps and then to 100 K, and relaxed it. r²SCAN at 500 eV (PAW, Γ point, dipole correction) then relaxed it for up to 12 steps, towards 0.12 eV/Å. Atoms tagged 0 stayed where the potentials put them, and those tagged 2 moved as one body. The undoped stacks' and crystalline oxides' values were calculated beforehand in the DFT code, with the same PAW files. A threshold shift is the vacuum step of a blank, which is the same stack with a layer of HfO₂, less this stack's.", "check_against_measurements": "This method missed its check: for six elements, differences between mean shifts were 0.32 V off, where 0.25 was allowed and predicting no change gives 0.44. That supports a large change's direction, and not its size. The other quantities are unchecked. Measured with Sr alone, in other stacks: the most negative of five caps of unknown dose (Kirsch et al., Applied Physics Letters, 2008), whose shifts were 0.25 to 0.6 V in size (Sivasubramani et al., VLSI Symposium 2007).", "limits": "There is no silicon channel, gate metal or fixed charge, and the layer was put at the interface by hand. The potentials have no explicit long-range electrostatics. PET-MAD's energies favour large dipoles more than r²SCAN's do, so it probably exaggerates differences between layers. The slab's free faces can set its gap. The melt's height is fixed by an assumed volume for each oxide, which the added thickness mostly repeats.", "note": "This is one small glass. Its step scatters from glass to glass by 0.6 to 1.2 V, depending on the layer, so only the mean of many is a prediction. A state's shares are as the DFT code divides it among the atoms, and another division would give other shares.", "zero_of_the_shifts": "The blank only adds HfO₂ to HfO₂, which should shift nothing, yet its vacuum step lies 0.26 ± 0.05 V from that of the stack with no layer, for an unknown cause. So the zero of these shifts is unsure by about that much, and those from the blank were mostly more negative than the measured ones.", "threshold_shift_of_all_cells_V": {"mean": -0.595, "standard_error": 0.08, "cells": 128, "mean_from_the_stack_with_no_layer": -0.33}, "r2SCAN": {"vacuum_step_hafnia_less_silica_eV": -0.15, "slab_gap_eV": 4.034, "highest_filled_state_shares": {"O": 0.96, "Si": 0.0, "Hf": 0.04, "Sr": 0.0, "Mg": 0.0}, "lowest_empty_state_shares": {"O": 0.65, "Si": 0.26, "Hf": 0.02, "Sr": 0.04, "Mg": 0.02}, "threshold_shift_V": -0.818, "largest_force_left_eV_per_angstrom": 0.142, "dopants": {"Mg": {"effective_coordination_number": 4.45, "oxygen_bond_angstrom": 2.037, "share_of_its_oxygens_on_Si": 0.48, "share_of_its_oxygens_on_Hf": 0.64}, "Sr": {"effective_coordination_number": 6.32, "oxygen_bond_angstrom": 2.62, "share_of_its_oxygens_on_Si": 0.5, "share_of_its_oxygens_on_Hf": 0.57}}, "Si_O_Si_bridges": 42, "oxygens_on_one_Si": 12, "O_O_bonds": 0}, "structure_from_the_learned_potentials": {"cell_angstrom": [10.5, 10.5, 28.0], "elements": "O O O Si O O Si O O Si Si Si O O Si Si O Si O Si O Si Si Si O O Si O Si O O O Si Si O O Si O O Si O O Si O O O O O O O O O O Si O Si Si O O Si O O O O O O O O Si O O O O Hf Hf O O O O O O O O Hf Hf O O Hf O O O Hf O O O O Hf Hf O O O O Hf O Hf O O O Hf O Hf Hf O O O O O Hf Hf Hf O O O Hf Hf O O Hf O Hf O O O Hf O Hf O O O O Hf O Hf O Sr Mg Sr O O Mg O O Mg O Mg O O Mg Mg O", "tags": "0110111100111100010000100000110111010111101111010000110011100111100010102121122122212112121111111122221112222122121112211221221112222211211222111111111111111111", "positions_angstrom": [[9.99, 1.163, 5.316], [8.899, 0.585, 18.013], [3.303, 7.571, 10.525], [6.334, 0.602, 7.106], [10.336, 8.383, 9.283], [9.689, 9.283, 11.894], [6.748, 2.902, 14.945], [5.562, 8.474, 10.879], [8.33, 4.993, 7.809], [7.31, 4.896, 9.073], [0.016, 1.656, 9.19], [4.342, 8.57, 9.801], [1.505, 9.615, 10.907], [10.348, 2.854, 10.24], [10.016, 8.405, 7.697], [2.273, 7.023, 6.926], [2.165, 5.665, 6.028], [6.97, 7.625, 10.544], [5.89, 4.426, 8.393], [10.462, 2.546, 6.106], [2.137, 4.033, 8.098], [7.879, 7.685, 5.883], [1.847, 4.706, 12.105], [8.198, 4.75, 6.192], [9.816, 9.944, 7.196], [5.176, 10.099, 6.554], [4.969, 8.501, 6.776], [7.59, 0.715, 6.088], [9.445, 3.727, 15.764], [6.812, 6.403, 9.506], [8.616, 7.689, 7.321], [7.086, 9.568, 13.574], [9.971, 4.394, 10.462], [0.193, 8.684, 10.841], [2.608, 6.528, 8.452], [8.312, 4.428, 10.302], [9.007, 10.452, 5.871], [0.193, 4.739, 11.898], [2.476, 4.729, 10.582], [7.843, 10.47, 9.915], [2.881, 1.002, 11.944], [3.49, 7.952, 6.332], [2.456, 7.472, 11.906], [0.893, 7.348, 11.49], [9.296, 0.638, 9.581], [7.281, 0.597, 11.364], [8.546, 9.016, 5.12], [7.982, 4.017, 14.951], [6.987, 0.029, 8.471], [0.841, 7.789, 6.976], [8.214, 6.169, 5.349], [1.482, 3.083, 5.745], [7.885, 8.85, 10.022], [6.795, 0.555, 13.0], [6.249, 7.796, 6.038], [5.566, 3.624, 6.994], [1.878, 5.217, 9.154], [7.467, 7.002, 11.904], [1.555, 1.145, 9.418], [2.477, 4.132, 6.513], [10.492, 2.224, 7.688], [6.5, 2.814, 16.558], [5.222, 0.853, 13.048], [3.796, 10.112, 9.98], [2.618, 6.062, 12.732], [5.664, 2.043, 7.306], [4.088, 3.887, 6.366], [4.992, 8.235, 8.365], [2.401, 0.381, 10.556], [6.736, 4.058, 5.945], [0.25, 5.341, 9.367], [9.41, 3.754, 5.762], [3.58, 0.302, 20.867], [3.375, 9.447, 17.649], [2.168, 5.559, 21.352], [1.178, 7.742, 14.653], [2.11, 5.473, 19.179], [8.788, 2.06, 22.831], [8.79, 9.056, 22.832], [4.239, 0.753, 17.817], [1.053, 0.309, 21.066], [6.304, 3.81, 21.067], [0.731, 9.06, 22.878], [8.718, 7.213, 18.712], [10.084, 0.308, 22.459], [1.166, 2.104, 19.134], [2.161, 9.064, 19.259], [2.169, 9.059, 21.352], [7.641, 7.403, 17.019], [8.789, 5.56, 22.834], [5.293, 7.49, 14.933], [0.306, 4.033, 18.777], [6.868, 10.272, 16.454], [7.43, 1.568, 14.179], [10.19, 5.845, 19.34], [2.714, 2.099, 15.375], [6.967, 8.471, 15.502], [2.683, 1.992, 17.348], [8.832, 7.303, 20.874], [3.539, 9.057, 22.825], [8.832, 0.304, 20.875], [0.73, 2.06, 22.88], [9.959, 7.246, 15.393], [2.729, 7.327, 17.318], [3.32, 5.255, 17.497], [6.305, 0.311, 21.066], [3.579, 3.806, 20.868], [1.051, 3.809, 21.064], [4.832, 7.309, 22.453], [3.152, 8.488, 12.98], [7.42, 9.06, 21.359], [2.167, 2.06, 21.351], [7.43, 8.904, 19.269], [5.978, 2.059, 22.88], [7.356, 5.696, 19.239], [8.19, 7.147, 14.406], [1.647, 3.871, 17.212], [4.832, 0.308, 22.452], [10.084, 3.808, 22.458], [6.532, 0.051, 18.375], [9.903, 2.191, 15.485], [1.054, 7.308, 21.066], [6.305, 7.31, 21.068], [6.116, 3.731, 18.292], [4.832, 3.809, 22.453], [5.979, 5.559, 22.881], [5.17, 5.641, 18.013], [3.177, 7.468, 14.959], [3.246, 9.337, 15.662], [7.419, 2.06, 21.358], [3.537, 2.057, 22.822], [3.539, 5.56, 22.823], [0.732, 5.558, 22.878], [10.084, 7.308, 22.458], [1.466, 0.239, 17.332], [1.189, 7.318, 18.784], [3.581, 7.305, 20.867], [6.723, 2.012, 19.175], [10.169, 8.736, 19.115], [8.829, 3.807, 20.875], [7.419, 5.56, 21.36], [5.978, 9.061, 22.88], [0.059, 0.194, 18.894], [9.333, 3.895, 17.421], [6.41, 5.68, 13.622], [3.806, 2.286, 13.548], [1.15, 10.427, 14.778], [10.362, 7.078, 17.279], [4.153, 3.374, 17.968], [8.426, 8.359, 12.881], [3.13, 5.463, 15.51], [5.488, 3.425, 14.108], [4.218, 9.969, 12.277], [2.287, 3.586, 13.139], [5.835, 7.212, 18.975], [9.381, 9.265, 15.384], [10.411, 4.934, 15.198], [1.761, 3.987, 15.062], [8.7, 0.616, 16.018], [5.164, 8.896, 18.246]]}, "structure_after_r2SCAN": {"cell_angstrom": [10.5, 10.5, 28.0], "elements": "O O O Si O O Si O O Si Si Si O O Si Si O Si O Si O Si Si Si O O Si O Si O O O Si Si O O Si O O Si O O Si O O O O O O O O O O Si O Si Si O O Si O O O O O O O O Si O O O O Hf Hf O O O O O O O O Hf Hf O O Hf O O O Hf O O O O Hf Hf O O O O Hf O Hf O O O Hf O Hf Hf O O O O O Hf Hf Hf O O O Hf Hf O O Hf O Hf O O O Hf O Hf O O O O Hf O Hf O Sr Mg Sr O O Mg O O Mg O Mg O O Mg Mg O", "tags": "0110111100111100010000100000110111010111101111010000110011100111100010102121122122212112121111111122221112222122121112211221221112222211211222111111111111111111", "positions_angstrom": [[9.99, 1.163, 5.316], [9.285, 0.467, 17.593], [3.518, 7.408, 10.499], [6.334, 0.602, 7.106], [10.26, 8.206, 9.26], [9.962, 9.285, 11.868], [6.794, 2.784, 14.749], [5.732, 8.406, 10.9], [8.33, 4.993, 7.809], [7.31, 4.896, 9.073], [0.096, 1.657, 9.195], [4.489, 8.52, 9.855], [1.63, 9.386, 10.422], [10.364, 2.848, 10.234], [10.016, 8.405, 7.697], [2.273, 7.023, 6.926], [2.165, 5.665, 6.028], [7.169, 7.639, 10.536], [5.89, 4.426, 8.393], [10.462, 2.546, 6.106], [2.137, 4.033, 8.098], [7.879, 7.685, 5.883], [1.86, 4.606, 12.042], [8.198, 4.75, 6.192], [9.816, 9.944, 7.196], [5.176, 10.099, 6.554], [4.969, 8.501, 6.776], [7.59, 0.715, 6.088], [9.51, 3.49, 15.444], [6.841, 6.39, 9.545], [8.616, 7.689, 7.321], [6.984, 9.427, 13.392], [9.967, 4.379, 10.452], [0.29, 8.567, 10.739], [2.608, 6.528, 8.452], [8.298, 4.384, 10.3], [9.007, 10.452, 5.871], [0.204, 4.716, 11.883], [2.476, 4.694, 10.527], [7.919, 10.479, 9.854], [2.711, 0.685, 12.051], [3.49, 7.952, 6.332], [2.551, 7.321, 11.788], [1.003, 7.221, 11.346], [9.381, 0.622, 9.531], [7.383, 0.591, 11.292], [8.546, 9.016, 5.12], [8.069, 3.835, 14.649], [6.987, 0.029, 8.471], [0.841, 7.789, 6.976], [8.214, 6.169, 5.349], [1.482, 3.083, 5.745], [7.99, 8.878, 9.93], [6.8, 0.446, 12.866], [6.249, 7.796, 6.038], [5.566, 3.624, 6.994], [1.855, 5.222, 9.133], [7.89, 7.06, 11.802], [1.645, 1.186, 9.476], [2.477, 4.132, 6.513], [10.492, 2.224, 7.688], [6.554, 2.718, 16.342], [5.248, 0.831, 12.825], [3.949, 10.066, 10.094], [2.696, 5.93, 12.664], [5.664, 2.043, 7.306], [4.088, 3.887, 6.366], [4.992, 8.235, 8.365], [2.446, 0.243, 10.536], [6.736, 4.058, 5.945], [0.228, 5.317, 9.34], [9.41, 3.754, 5.762], [3.542, -0.063, 20.542], [3.328, 9.095, 17.329], [2.13, 5.194, 21.027], [1.224, 7.466, 14.384], [2.065, 5.126, 18.869], [8.75, 1.695, 22.506], [8.752, 8.691, 22.508], [4.327, 0.385, 17.558], [1.015, -0.056, 20.742], [6.266, 3.445, 20.742], [0.693, 8.695, 22.554], [8.682, 6.919, 18.411], [10.046, -0.057, 22.134], [1.335, 1.749, 18.851], [2.088, 8.719, 18.933], [2.131, 8.694, 21.027], [7.398, 7.071, 16.868], [8.751, 5.195, 22.509], [5.299, 7.139, 14.588], [0.303, 3.664, 18.487], [6.958, 9.972, 16.302], [7.446, 1.389, 14.074], [10.159, 5.499, 18.952], [2.833, 1.826, 15.142], [6.878, 8.155, 15.323], [2.78, 1.674, 17.112], [8.794, 6.938, 20.549], [3.501, 8.692, 22.5], [8.794, -0.061, 20.551], [0.692, 1.695, 22.555], [10.033, 6.858, 15.049], [2.677, 6.994, 16.991], [3.318, 4.89, 17.236], [6.267, -0.054, 20.741], [3.541, 3.441, 20.544], [1.013, 3.444, 20.739], [4.794, 6.944, 22.129], [3.131, 8.369, 12.857], [7.382, 8.695, 21.034], [2.129, 1.695, 21.026], [7.375, 8.59, 18.965], [5.94, 1.694, 22.555], [7.33, 5.274, 18.922], [8.162, 6.933, 14.291], [1.647, 3.504, 16.936], [4.794, -0.057, 22.127], [10.046, 3.443, 22.133], [6.306, -0.264, 18.135], [10.054, 2.017, 15.066], [1.016, 6.943, 20.741], [6.267, 6.945, 20.744], [6.161, 3.498, 18.131], [4.794, 3.444, 22.128], [5.941, 5.193, 22.556], [5.134, 5.337, 17.734], [3.202, 7.087, 14.736], [3.368, 9.0, 15.37], [7.381, 1.695, 21.034], [3.499, 1.692, 22.497], [3.501, 5.195, 22.498], [0.694, 5.193, 22.553], [10.046, 6.943, 22.133], [1.616, -0.096, 16.991], [1.136, 6.967, 18.456], [3.543, 6.94, 20.542], [6.733, 1.668, 18.865], [10.128, 8.396, 18.801], [8.791, 3.442, 20.551], [7.381, 5.195, 21.036], [5.94, 8.696, 22.555], [0.233, -0.169, 18.566], [9.379, 3.608, 17.081], [6.614, 5.486, 13.205], [3.879, 2.192, 13.433], [1.258, 10.146, 14.336], [10.26, 6.845, 16.94], [4.186, 3.054, 17.739], [8.658, 8.488, 12.991], [3.121, 5.086, 15.267], [5.571, 3.323, 13.872], [4.248, 9.83, 12.356], [2.312, 3.403, 12.954], [5.883, 6.89, 18.584], [9.431, 9.036, 14.885], [10.472, 4.731, 14.914], [1.737, 3.586, 14.87], [8.792, 0.352, 15.704], [5.092, 8.52, 17.953]]}, "run_times": ["melt and quench of 2 cells with the learned potential PET-MAD, 64 runs (160 atoms): 2,382 to 5,599 s each on 4 vCPUs (AMD EPYC, Intel Xeon).", "r²SCAN relaxation, 128 runs (160 atoms): 110 to 929 s each on 16 vCPUs (AMD EPYC, Intel Xeon).", "HSE06 single point, 4 runs (160 atoms): 426 to 671 s each on 16 vCPUs (AMD EPYC)."]}